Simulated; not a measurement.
{"formula": "ScH2Br", "space_group": "R-3m", "property": "electric field gradients and quadrupole couplings", "method": {"name": "r²SCAN+rVV10", "program": "dft", "known_error": "In our tests on 74 crystals, 83 quadrupole couplings of various elements lay typically 10% from the measured ones, and within 25% four times in five, though small ones can be far off."}, "notes": ["The gradients are for atoms at rest. Vzz is the tensor's principal value of largest size. A coupling is the size of eQVzz/h, for the isotope's tabulated quadrupole moment Q (Stone, IAEA, INDC(NDS)-0833, 2021). A site's number counts its element's sites in the structure's order.", "Our tests had no ²H."], "caution": "The crystal's structure or ground state is in some doubt; see the notes after the results.", "structure": {"cell": {"a": 3.489, "c": 29.875}, "sites": [["Sc", "6c", 0, 0, 0.1173], ["H", "6c", 0, 0, 0.1855], ["H", "6c", 0, 0, 0.4566], ["Br", "6c", 0, 0, 0.2784]], "relaxed_in": "r²SCAN+rVV10", "starting_structure": "a guess, made by putting other elements into another crystal's structure, and relaxing or resizing it with learned potentials"}, "values": {"sites": {"Sc": {"Vzz_1e21_V_per_m2": 1.0, "asymmetry": 0.0, "isotope": "45Sc", "quadrupole_coupling_size_MHz": 5.31, "highest_NQR_line_MHz": 1.14}, "H1": {"Vzz_1e21_V_per_m2": 0.27, "asymmetry": 0.0, "isotope": "2H", "quadrupole_coupling_size_MHz": 0.019, "highest_NQR_line_MHz": 0.014}, "H2": {"Vzz_1e21_V_per_m2": -0.57, "asymmetry": 0.0, "isotope": "2H", "quadrupole_coupling_size_MHz": 0.04, "highest_NQR_line_MHz": 0.03}, "Br": {"Vzz_1e21_V_per_m2": 7.02, "asymmetry": 0.0, "Vzz_axis": "along c (towards a neighbouring H)", "isotope": "79Br", "quadrupole_coupling_size_MHz": 52.4, "highest_NQR_line_MHz": 26.2}}}, "ground_state": {"method": "r²SCAN+rVV10", "program": "dft", "energy_above_hull_meV_per_atom": 0, "magnetic_order": "none"}, "notes_on_the_results": {"notes": ["By Löwdin's projections, Br's p orbital along the axis of Vzz holds 1.76 electrons, and the two across it 1.78 each on average. These counts move charge from anions to cations, so they compare only between sites with like neighbours, and to about 0.03 electron. In our tests an imbalance of under 0.2 electron followed the gradient poorly.", "The remaining notes are on the crystal's structure and ground state.", "In r²SCAN+rVV10, a gap as narrow as this crystal's is often half the real one, or less."]}, "run_times": {"this_property": ["r²SCAN+rVV10 single point with electric field gradients (8 atoms, 432 k-points): 15 s on 4 vCPUs (Intel Xeon).", "r²SCAN+rVV10 single point (8 atoms, 432 k-points): 17 s on 4 vCPUs (Intel Xeon).", "Together these used 2.1 vCPU-minutes."]}}